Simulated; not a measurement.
{"formula": "Hf5Mn4Ir", "space_group": "P4/mmm", "property": "magnetocrystalline anisotropy and orbital moments", "method": {"name": "r²SCAN with spin–orbit coupling, in the projected form, by second variation, summed by tetrahedra", "program": "dft", "known_error": "On 20 ferromagnetic metals in our tests, given their measured structures and orders, it had the measured easy direction for 16 and the anisotropy constant within a factor of two for 10, but another order can reverse its sign. r²SCAN has no unique form for spins that can tilt. On 60 random magnets with small cells, in the DFT code but with smearing, older PAW data and coarser k-meshes, the spin–orbit part in its multicollinear form, which we trust less, differed from the projected form's by a median of 21%, and had the other sign for 6. In the projected form, second variation came within 10% of self-consistent runs for 56 of the 58 of those that had both."}, "notes": ["With so heavy an element, second variation can be a third off a self-consistent result.", "The anisotropy is for 0 K, and includes the dipolar energy. We haven't tested the orbital moments against measurements.", "The remaining notes are on the crystal's structure and ground state.", "r²SCAN can give a metal moments that are too large, or that the real one lacks, and can choose the wrong order.", "r²SCAN's large moments on Mn made several metals' volumes over 5% too large in our tests."], "values": {"anisotropy_constant_MJ_per_m3": -0.043, "anisotropy_energy_meV_per_magnetic_atom": -0.022, "easy_plane_at_right_angles_to": "c", "direction_is_clear_of_the_k_point_error": false, "orbital_moments_μB": {"spins along c": {"Hf2": -0.034, "Hf3": -0.004, "Mn1": -0.043, "Mn2": 0.006}, "spins along a": {"Hf2": -0.031, "Hf3": -0.003, "Mn1": -0.037, "Mn2": 0.009}}}, "structure": {"cell": {"a": 3.195, "c": 16.252}, "sites": [["Hf", "1a", 0, 0, 0], ["Hf", "2g", 0, 0, 0.2095], ["Hf", "2g", 0, 0, 0.3964], ["Mn", "2h", 0.5, 0.5, 0.1025], ["Mn", "2h", 0.5, 0.5, 0.3028], ["Ir", "1d", 0.5, 0.5, 0.5]], "relaxed_in": "r²SCAN", "starting_structure": "a calculated one from the Alexandria database"}, "ground_state": {"method": "r²SCAN", "program": "dft", "energy_above_hull_meV_per_atom": 120, "magnetic_order": "antiferromagnetic"}, "notes_on_the_results": {"notes": ["In the calculated order, spins are parallel out to 3.19 Å, and opposed in all of the Mn1–Mn1 pairs at 3.33 Å and in none at 4.52 Å. An element's sites are numbered as they come in the structure. The real crystal's pattern can be another.", "Spin–orbit coupling is added to the collinear state by second variation. In r²SCAN the spin moments within atomic spheres are Hf2 ±0.20, Mn1 ±3.02, Mn2 ±0.03 μB.", "The spins come out lying in the plane at right angles to c. Along c they cost 0.022 meV per magnetic atom more, so K = −0.043 MJ/m³, to within about 0.339 from the k-points and how they are summed. K is too near its error, so which direction is easier isn't settled.", "In meV per magnetic atom, the energy along a less that along c is made of +0.41 from spin–orbit coupling in second variation with smearing, −0.35 from removing the smearing and −0.08 from the dipolar fields between the atoms (without a sample's shape). Half the change in each element's spin–orbit energy is Hf +0.43, Mn −0.03, Ir +0.17. That splits what two elements cause together equally between them, and would add up to the first part if second order were exact. Here the shares add up to +0.58, which is far from it, so they are at best a rough guide to which element causes the anisotropy.", "Orbital moments are means over a site's atoms, projected on orthogonalised (Löwdin) atomic orbitals, in second variation, and positive where parallel to the atom's spin.", "The dipolar part is summed over the spin density of the run without spin–orbit coupling. It leaves out each atom's field on itself, taking an atom to be all the points that lie nearest to it. With touching spheres as the atoms, it would be −0.073 meV per magnetic atom, in place of −0.077.", "In its projected form, r²SCAN sees the spin density only along the direction that is being tested, so a tilt of the spins away from that direction has no exchange field.", "The finest k-mesh has 7,776 points. The directions' energies are summed on it by tetrahedra, which have no smearing but converge more slowly with the k-mesh. The density, the spin and orbital moments and the elements' shares have a Gaussian smearing of 0.1 eV. The PAW data and the cutoff, of 627 eV, are the defaults of the DFT code."]}, "run_times": {"this_property": ["r²SCAN single point (10 atoms, 288 k-points, spin-polarised): 3.4 min on 8 vCPUs (Intel Xeon).", "NumPy and SciPy, dipolar sum over the spin density: 17 s on 8 vCPUs (Intel Xeon).", "r²SCAN single point with force-theorem magnetic anisotropy, continued from the converged state, 2 runs (10 atoms, 288 k-points, spin-polarised): 13 min (2,304-point k-mesh for the non-self-consistent bands) and 21 min (7,776-point k-mesh for the non-self-consistent bands) on 8 vCPUs (Intel Xeon).", "Together these used 5.0 vCPU-hours."]}}